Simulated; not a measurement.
{"formula": "FeCo", "space_group": "Pm-3m", "property": "thermal expansion", "method": {"name": "the quasi-harmonic approximation to first order (Grüneisen's relation), by finite displacements in r²SCAN", "program": "The DFT code for the forces and stresses, with our own scripts for the phonons and their sums", "known_error": "In our test of r²SCAN on 24 metals, mostly elements, the mean coefficient near 300 K was typically 10% from the measured one, and nine in ten were within 27%."}, "notes": ["The phonons are frozen waves at 5 special wavevectors, in supercells of up to 8 atoms, with the crystal pulled and pushed by up to 0.8%.", "The modes and the stiffness are kept as at 0 K, so above 300 K a real crystal's coefficient usually rises further than these do.", "The full quasi-harmonic approximation, which lets the crystal soften as it swells, is no surer than the first order. Here it takes each frequency as a straight line in the strain, which raised its value by 1 to 8% in our test on seven cubic crystals.", "In our test, a finer set of wavevectors typically moved the Grüneisen parameter of a group of modes by under 0.1, but by up to 0.4, and its mean frequency by up to 6%.", "Left out are defects, melting and other changes of phase, and any anharmonicity beyond the modes' shift with strain.", "The spins are held in their order of 0 K at every temperature, so the change of volume as that order is lost, as in Invar, is left out too, as is their heat capacity.", "In our test the first-order coefficient in plain r²SCAN was 15% too low for Ti, and 11% for Cu.", "In our test of r²SCAN on magnetic metals, the mean coefficient was 1% too high for Fe, 18% too high for Co, 19% too low for Ni (against values from memory), and 2.4 times the measured one for Cr, which is near its Néel point.", "The electrons are smeared by 0.25 eV, which weakens any anomaly that comes from the Fermi surface.", "A mean coefficient is over the directions, and at one temperature unless a range is named. The bulk moduli are Reuss's bound. Those at 0 and 300 K are the static lattice's at those temperatures' volumes, so they have only the softening that comes from swelling. The modes are grouped by frequency, and their Grüneisen parameters are weighted by heat capacity. Those, the thermal pressures and any compliances are at the volume of 0 K with zero-point motion, and the mean coefficient is the thermal pressure over three times the modulus there.", "The remaining notes are on the crystal's structure and ground state.", "r²SCAN can give a metal moments that are too large, or that the real one lacks, and can choose the wrong order."], "structure": {"cell": {"a": 2.838}, "sites": [["Fe", "1a", 0, 0, 0], ["Co", "1b", 0.5, 0.5, 0.5]], "relaxed_in": "r²SCAN", "starting_structure": "a measured one from the Crystallography Open Database"}, "values": {"mean_linear_expansion_at_300_K_1e-6_per_K": 8.0, "mean_linear_expansion_by_temperature_1e-6_per_K": {"100 K": 3.7, "200 K": 7.0, "300 K": 8.0, "400 K": 8.4, "500 K": 8.5, "700 K": 8.6, "1000 K": 8.6, "1300 K": 8.5}, "mean_linear_expansion_from_300_to_1000_K_1e-6_per_K": 8.5, "fully_quasi_harmonic_expansion_at_300_K_1e-6_per_K": 8.3, "electrons_part_of_expansion_1e-6_per_K": -0.1, "mean_gruneisen_parameter_at_300_K": 1.43, "mean_frequency_by_third_of_the_modes_cm-1": {"lowest": 173, "middle": 232, "highest": 288}, "gruneisen_parameter_by_third_of_the_modes": {"lowest": 1.2, "middle": 1.5, "highest": 1.8}, "part_of_mean_expansion_by_third_of_the_modes_1e-6_per_K": {"lowest": 2.2, "middle": 2.8, "highest": 3.0}, "thermal_pressure_at_300_K_MPa_per_K": 4.7, "zero_point_swelling_percent_of_volume": 0.47, "volume_at_300_K_Å3_per_atom": 11.53, "density_at_300_K_g_per_cm3": 8.26, "static_bulk_modulus_GPa": 200, "bulk_modulus_at_0_K_GPa": 196, "bulk_modulus_at_300_K_GPa": 193, "heat_capacity_at_constant_pressure_at_300_K_J_per_K_mol_atoms": 22.9, "specific_heat_at_300_K_J_per_g_K": 0.399, "electrons_part_of_heat_capacity_J_per_K_mol_atoms": 0.2}, "measured": ["Measured: bulk modulus 188 GPa (300 K).", "Measured: density 8.23 g/cm³ (wairauite, calculated from X-ray cell).", "Measured: density 8.2 g/cm³ (wairauite).", "Measured: volume 11.66 Å³/atom (diffraction)."], "ground_state": {"method": "r²SCAN", "program": "dft", "energy_above_hull_meV_per_atom": 0, "magnetic_order": "ferromagnetic"}, "notes_on_the_results": {"notes": ["The wavevectors were chosen by the learned potential PET-OMat, which gives 9.2 × 10⁻⁶/K for the mean coefficient, on a structure that the potential relaxed and DFT didn't. In our tests such a set typically missed a denser one's mean coefficient by 1%, and one time in ten by 4%.", "No mode at these wavevectors has a negative Grüneisen parameter.", "In DFT the crystal passes our test of stability at the wavevectors that give these numbers, near the volume that zero-point motion gives it. It is stable throughout the zone in the learned potential PET-OMat, on a structure that the potential relaxed and DFT didn't.", "A separate calculation of its harmonic spectrum, by frozen waves, found no imaginary mode at its own wavevectors."]}, "run_times": {"this_property": ["The learned potential PET-OMat, relaxation, and quasi-harmonic phonons in supercells (2-atom unit cell): 25 s on 4 vCPUs (AMD EPYC).", "r²SCAN single point, 6 runs (2 atoms, 9,826 k-points, spin-polarised): 9 to 16 s each on 4 vCPUs (AMD EPYC), summing to 73 s.", "r²SCAN single point, 10 runs (8 atoms, spin-polarised): from 24 s (256 k-points) to 98 s (320 k-points) on 16 vCPUs, summing to 8.4 min.", "Together these used 2.3 vCPU-hours."]}}